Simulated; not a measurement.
{"material": "amorphous Lu₀.₈B₀.₂O₁.₅ on GaN", "family": "amorphous insulators on GaN and silicon carbide", "design": {"channel": "GaN", "host": "Lu", "guest": "B", "share": 0.2, "nitrogen": 0}, "what": "one periodic stack of amorphous Lu₀.₈B₀.₂O₁.₅ and GaN(0001), with two interfaces", "formula": "Ga120Lu35B9H18N120O75", "method": "Quenched from the melt with the learned potential PET-MAD, and partly relaxed in r²SCAN with the channel's inner planes held. The barriers use this stack's line-up, HSE06 edges for the channel, and dielectric-dependent PBE0 edges for the vibrating glass. The channel is two mirrored halves, whose backs are capped with hydrogen and face each other across a gap.", "check_against_measurements": {"summary": "Barriers for holes were compared with 18 photoemission values from three groups, mostly of simple oxides on GaN. A change of insulator within one group's values was 0.63 eV off, against 1.03 eV for predicting no change, but among the metal oxides alone it was hardly better than predicting no change. Barriers for electrons failed the same check (1.6 eV off, no better than no change), and oxynitrides, the interface's own dipole and the other properties are unchecked.", "properties": {"barrier for holes": {"bar": "missed, with an error in a change of 0.63 eV, where 0.5 was allowed and predicting no change gives 1.03", "least_change_taken_as_resolved": "0.65 eV"}}, "failed": {"barrier for electrons": "an error in a change of 1.63 eV, against a bar of 0.50 and 1.60 for predicting no change"}}, "known_limit": "Against 12 measured cases on GaN and SiC, ten of this method's conduction edges were within about 0.8 eV, as often high as low. MgO's was about 3 eV too low, and that of an oxide of Al and Ti 1.5 eV too high. So a change in the barrier for electrons between insulators was no better than predicting none.", "caveats": ["By our own rule, a cell is partly crystallised if its cations' strongest Bragg peak is over half a perfect crystal's. Glassy ones have 0.15 to 0.4 of it, and some lie between.", "The hybrid's gaps of these glasses can miss those of real films by about 2 eV either way. Silica's is 9.9 eV against a measured 8.9 (Afanas'ev and Stesmans, 2000), and MgO's barriers on GaN are 2.3 eV for holes and 0.1 for electrons, against a measured 1.2 and 2.8 (Supardan and colleagues, 2019)."], "quench_ps": 13.8, "partly_crystallised": false, "strongest_bragg_peak_of_the_cations": 0.269, "barriers_ev": {"electrons": 2.193, "holes": 0.811}, "r2scan_gap_at_one_k_point_ev": 2.093, "largest_force_left_ev_angstrom": 0.109, "structure_from_learned_potential": {"lattice_angstrom": [[9.567, 5.524, 0.0], [-9.567, 5.524, 0.0], [0.0, 0.0, 45.055]], "sites_fractional": [["Ga", 0.9995, 0.5051, 0.6217], ["Ga", 0.1689, 0.8363, 0.6242], ["Ga", 0.0008, 0.0051, 0.6247], ["Ga", 0.1653, 0.3364, 0.6231], ["Ga", 0.329, 0.6658, 0.6214], ["Ga", 0.3356, 0.1697, 0.6262], ["Ga", 0.5003, 0.5034, 0.6231], ["Ga", 0.669, 0.835, 0.6216], ["Ga", 0.5036, 0.003, 0.6231], ["Ga", 0.6686, 0.3271, 0.6203], ["Ga", 0.8332, 0.6697, 0.6226], ["Ga", 0.8309, 0.1647, 0.6178], ["N", 0.1656, 0.6712, 0.6077], ["N", 0.3355, 0.0033, 0.6101], ["N", 0.1689, 0.1689, 0.6099], ["N", 0.3328, 0.4995, 0.6083], ["N", 0.4996, 0.8349, 0.6088], ["N", 0.5014, 0.3342, 0.61], ["N", 0.6671, 0.6676, 0.6078], ["N", 0.8364, 0.9999, 0.6075], ["N", 0.6641, 0.1635, 0.6057], ["N", 0.8306, 0.5009, 0.6081], ["N", 0.002, 0.8377, 0.61], ["N", 0.9988, 0.336, 0.6078], ["Ga", 0.1666, 0.6678, 0.5648], ["Ga", 0.3336, 0.0007, 0.5661], ["Ga", 0.1672, 0.1666, 0.5661], ["Ga", 0.3334, 0.4996, 0.5651], ["Ga", 0.5001, 0.834, 0.5652], ["Ga", 0.4993, 0.3331, 0.5657], ["Ga", 0.6667, 0.6664, 0.5649], ["Ga", 0.8343, 0.9991, 0.5644], ["Ga", 0.6655, 0.1659, 0.5634], ["Ga", 0.8331, 0.5004, 0.5648], ["Ga", 0.0006, 0.8343, 0.5659], ["Ga", 0.0009, 0.3345, 0.5646], ["N", 0.0, 0.5, 0.5509], ["N", 0.1667, 0.8333, 0.5509], ["N", 0.0, 0.0, 0.5509], ["N", 0.1667, 0.3333, 0.5509], ["N", 0.3333, 0.6667, 0.5509], ["N", 0.3333, 0.1667, 0.5509], ["N", 0.5, 0.5, 0.5509], ["N", 0.6667, 0.8333, 0.5509], ["N", 0.5, 0.0, 0.5509], ["N", 0.6667, 0.3333, 0.5509], ["N", 0.8333, 0.6667, 0.5509], ["N", 0.8333, 0.1667, 0.5509], ["Ga", 0.0, 0.5, 0.5074], ["Ga", 0.1667, 0.8333, 0.5074], ["Ga", 0.0, 0.0, 0.5074], ["Ga", 0.1667, 0.3333, 0.5074], ["Ga", 0.3333, 0.6667, 0.5074], ["Ga", 0.3333, 0.1667, 0.5074], ["Ga", 0.5, 0.5, 0.5074], ["Ga", 0.6667, 0.8333, 0.5074], ["Ga", 0.5, 0.0, 0.5074], ["Ga", 0.6667, 0.3333, 0.5074], ["Ga", 0.8333, 0.6667, 0.5074], ["Ga", 0.8333, 0.1667, 0.5074], ["N", 0.1667, 0.6667, 0.4932], ["N", 0.3333, 1.0, 0.4932], ["N", 0.1667, 0.1667, 0.4932], ["N", 0.3333, 0.5, 0.4932], ["N", 0.5, 0.8333, 0.4932], ["N", 0.5, 0.3333, 0.4932], ["N", 0.6667, 0.6667, 0.4932], ["N", 0.8333, 1.0, 0.4932], ["N", 0.6667, 0.1667, 0.4932], ["N", 0.8333, 0.5, 0.4932], ["N", 0.0, 0.8333, 0.4932], ["N", 1.0, 0.3333, 0.4932], ["Ga", 0.1667, 0.6667, 0.4498], ["Ga", 0.3333, 1.0, 0.4498], ["Ga", 0.1667, 0.1667, 0.4498], ["Ga", 0.3333, 0.5, 0.4498], ["Ga", 0.5, 0.8333, 0.4498], ["Ga", 0.5, 0.3333, 0.4498], ["Ga", 0.6667, 0.6667, 0.4498], ["Ga", 0.8333, 1.0, 0.4498], ["Ga", 0.6667, 0.1667, 0.4498], ["Ga", 0.8333, 0.5, 0.4498], ["Ga", 0.0, 0.8333, 0.4498], ["Ga", 1.0, 0.3333, 0.4498], ["N", 0.0, 0.5, 0.4356], ["N", 0.1667, 0.8333, 0.4356], ["N", 0.0, 0.0, 0.4356], ["N", 0.1667, 0.3333, 0.4356], ["N", 0.3333, 0.6667, 0.4356], ["N", 0.3333, 0.1667, 0.4356], ["N", 0.5, 0.5, 0.4356], ["N", 0.6667, 0.8333, 0.4356], ["N", 0.5, 0.0, 0.4356], ["N", 0.6667, 0.3333, 0.4356], ["N", 0.8333, 0.6667, 0.4356], ["N", 0.8333, 0.1667, 0.4356], ["Ga", 0.0, 0.5, 0.3922], ["Ga", 0.1667, 0.8333, 0.3922], ["Ga", 0.0, 0.0, 0.3922], ["Ga", 0.1667, 0.3333, 0.3922], ["Ga", 0.3333, 0.6667, 0.3922], ["Ga", 0.3333, 0.1667, 0.3922], ["Ga", 0.5, 0.5, 0.3922], ["Ga", 0.6667, 0.8333, 0.3922], ["Ga", 0.5, 0.0, 0.3922], ["Ga", 0.6667, 0.3333, 0.3922], ["Ga", 0.8333, 0.6667, 0.3922], ["Ga", 0.8333, 0.1667, 0.3922], ["N", 0.1667, 0.6667, 0.378], ["N", 0.3333, 1.0, 0.378], ["N", 0.1667, 0.1667, 0.378], ["N", 0.3333, 0.5, 0.378], ["N", 0.5, 0.8333, 0.378], ["N", 0.5, 0.3333, 0.378], ["N", 0.6667, 0.6667, 0.378], ["N", 0.8333, 1.0, 0.378], ["N", 0.6667, 0.1667, 0.378], ["N", 0.8333, 0.5, 0.378], ["N", 0.0, 0.8333, 0.378], ["N", 1.0, 0.3333, 0.378], ["H", 0.3333, 1.0, 0.3553], ["H", 0.1667, 0.1667, 0.3553], ["H", 0.3333, 0.5, 0.3553], ["H", 0.5, 0.8333, 0.3553], ["H", 0.6667, 0.6667, 0.3553], ["H", 0.6667, 0.1667, 0.3553], ["H", 0.8333, 0.5, 0.3553], ["H", 0.0, 0.8333, 0.3553], ["H", 1.0, 0.3333, 0.3553], ["Ga", 0.9998, 0.5017, 0.0037], ["Ga", 0.1635, 0.8419, 0.0008], ["Ga", 0.9997, 0.0153, 0.9988], ["Ga", 0.1692, 0.3428, 0.002], ["Ga", 0.3412, 0.677, 0.0013], ["Ga", 0.3357, 0.1701, 0.0006], ["Ga", 0.4989, 0.5042, 0.9995], ["Ga", 0.6806, 0.83, 0.0006], ["Ga", 0.5009, 0.0011, 0.0028], ["Ga", 0.6665, 0.3368, 0.9985], ["Ga", 0.836, 0.6889, 0.9961], ["Ga", 0.8328, 0.1678, 0.0033], ["N", 0.1697, 0.6753, 0.0129], ["N", 0.3335, 0.0021, 0.0146], ["N", 0.1716, 0.1753, 0.0137], ["N", 0.3355, 0.5085, 0.0151], ["N", 0.5122, 0.8386, 0.0145], ["N", 0.5006, 0.336, 0.0134], ["N", 0.6637, 0.6594, 0.0162], ["N", 0.834, 0.0031, 0.0159], ["N", 0.6663, 0.1716, 0.0143], ["N", 0.8324, 0.5088, 0.0119], ["N", 0.0019, 0.8484, 0.0137], ["N", 0.9993, 0.3336, 0.0165], ["Ga", 0.1677, 0.6683, 0.0578], ["Ga", 0.333, 0.0004, 0.0582], ["Ga", 0.1669, 0.1671, 0.0575], ["Ga", 0.3347, 0.5012, 0.0581], ["Ga", 0.5027, 0.8337, 0.058], ["Ga", 0.5006, 0.3344, 0.0572], ["Ga", 0.6665, 0.6652, 0.0582], ["Ga", 0.8335, 0.9995, 0.0584], ["Ga", 0.667, 0.1681, 0.058], ["Ga", 0.8316, 0.5017, 0.0565], ["Ga", 0.9988, 0.8347, 0.0572], ["Ga", 0.0002, 0.3328, 0.059], ["N", 0.0, 0.5, 0.0718], ["N", 0.1667, 0.8333, 0.0718], ["N", 0.0, 0.0, 0.0718], ["N", 0.1667, 0.3333, 0.0718], ["N", 0.3333, 0.6667, 0.0718], ["N", 0.3333, 0.1667, 0.0718], ["N", 0.5, 0.5, 0.0718], ["N", 0.6667, 0.8333, 0.0718], ["N", 0.5, 0.0, 0.0718], ["N", 0.6667, 0.3333, 0.0718], ["N", 0.8333, 0.6667, 0.0718], ["N", 0.8333, 0.1667, 0.0718], ["Ga", 0.0, 0.5, 0.1153], ["Ga", 0.1667, 0.8333, 0.1153], ["Ga", 0.0, 0.0, 0.1153], ["Ga", 0.1667, 0.3333, 0.1153], ["Ga", 0.3333, 0.6667, 0.1153], ["Ga", 0.3333, 0.1667, 0.1153], ["Ga", 0.5, 0.5, 0.1153], ["Ga", 0.6667, 0.8333, 0.1153], ["Ga", 0.5, 0.0, 0.1153], ["Ga", 0.6667, 0.3333, 0.1153], ["Ga", 0.8333, 0.6667, 0.1153], ["Ga", 0.8333, 0.1667, 0.1153], ["N", 0.1667, 0.6667, 0.1295], ["N", 0.3333, 1.0, 0.1295], ["N", 0.1667, 0.1667, 0.1295], ["N", 0.3333, 0.5, 0.1295], ["N", 0.5, 0.8333, 0.1295], ["N", 0.5, 0.3333, 0.1295], ["N", 0.6667, 0.6667, 0.1295], ["N", 0.8333, 1.0, 0.1295], ["N", 0.6667, 0.1667, 0.1295], ["N", 0.8333, 0.5, 0.1295], ["N", 0.0, 0.8333, 0.1295], ["N", 1.0, 0.3333, 0.1295], ["Ga", 0.1667, 0.6667, 0.1729], ["Ga", 0.3333, 1.0, 0.1729], ["Ga", 0.1667, 0.1667, 0.1729], ["Ga", 0.3333, 0.5, 0.1729], ["Ga", 0.5, 0.8333, 0.1729], ["Ga", 0.5, 0.3333, 0.1729], ["Ga", 0.6667, 0.6667, 0.1729], ["Ga", 0.8333, 1.0, 0.1729], ["Ga", 0.6667, 0.1667, 0.1729], ["Ga", 0.8333, 0.5, 0.1729], ["Ga", 0.0, 0.8333, 0.1729], ["Ga", 1.0, 0.3333, 0.1729], ["N", 0.0, 0.5, 0.1871], ["N", 0.1667, 0.8333, 0.1871], ["N", 0.0, 0.0, 0.1871], ["N", 0.1667, 0.3333, 0.1871], ["N", 0.3333, 0.6667, 0.1871], ["N", 0.3333, 0.1667, 0.1871], ["N", 0.5, 0.5, 0.1871], ["N", 0.6667, 0.8333, 0.1871], ["N", 0.5, 0.0, 0.1871], ["N", 0.6667, 0.3333, 0.1871], ["N", 0.8333, 0.6667, 0.1871], ["N", 0.8333, 0.1667, 0.1871], ["Ga", 0.0, 0.5, 0.2306], ["Ga", 0.1667, 0.8333, 0.2306], ["Ga", 0.0, 0.0, 0.2306], ["Ga", 0.1667, 0.3333, 0.2306], ["Ga", 0.3333, 0.6667, 0.2306], ["Ga", 0.3333, 0.1667, 0.2306], ["Ga", 0.5, 0.5, 0.2306], ["Ga", 0.6667, 0.8333, 0.2306], ["Ga", 0.5, 0.0, 0.2306], ["Ga", 0.6667, 0.3333, 0.2306], ["Ga", 0.8333, 0.6667, 0.2306], ["Ga", 0.8333, 0.1667, 0.2306], ["N", 0.1667, 0.6667, 0.2448], ["N", 0.3333, 1.0, 0.2448], ["N", 0.1667, 0.1667, 0.2448], ["N", 0.3333, 0.5, 0.2448], ["N", 0.5, 0.8333, 0.2448], ["N", 0.5, 0.3333, 0.2448], ["N", 0.6667, 0.6667, 0.2448], ["N", 0.8333, 1.0, 0.2448], ["N", 0.6667, 0.1667, 0.2448], ["N", 0.8333, 0.5, 0.2448], ["N", 0.0, 0.8333, 0.2448], ["N", 1.0, 0.3333, 0.2448], ["H", 0.3333, 1.0, 0.2674], ["H", 0.1667, 0.1667, 0.2674], ["H", 0.3333, 0.5, 0.2674], ["H", 0.5, 0.8333, 0.2674], ["H", 0.6667, 0.6667, 0.2674], ["H", 0.6667, 0.1667, 0.2674], ["H", 0.8333, 0.5, 0.2674], ["H", 0.0, 0.8333, 0.2674], ["H", 1.0, 0.3333, 0.2674], ["O", 0.7179, 0.1714, 0.7027], ["O", 0.7947, 0.1488, 0.6583], ["Lu", 0.5097, 0.8179, 0.8802], ["Lu", 0.104, 0.5339, 0.8737], ["O", 0.2311, 0.0168, 0.791], ["Lu", 0.6592, 0.1325, 0.9316], ["O", 0.2546, 0.0611, 0.9116], ["O", 0.7441, 0.9499, 0.8729], ["B", 0.2578, 0.0514, 0.9412], ["O", 0.5797, 0.2943, 0.7804], ["O", 0.7178, 0.5488, 0.9187], ["O", 0.3306, 0.3733, 0.9047], ["Lu", 0.3475, 0.5544, 0.9271], ["O", 0.379, 0.7239, 0.9604], ["B", 0.379, 0.4703, 0.7426], ["O", 0.1129, 0.4024, 0.7991], ["B", 0.4804, 0.8561, 0.9505], ["O", 0.5357, 0.3299, 0.8835], ["Lu", 0.764, 0.4747, 0.8723], ["O", 0.6839, 0.3003, 0.6623], ["Lu", 0.1618, 0.6576, 0.6925], ["O", 0.8197, 0.8943, 0.8271], ["O", 0.7904, 0.3162, 0.9049], ["O", 0.5164, 0.5187, 0.6641], ["O", 0.8322, 0.6633, 0.664], ["O", 0.7729, 0.7977, 0.9684], ["O", 0.845, 0.1573, 0.8247], ["Lu", 0.0497, 0.3248, 0.7525], ["O", 0.1374, 0.3261, 0.6635], ["O", 0.0105, 0.0865, 0.9599], ["O", 0.9139, 0.1265, 0.9162], ["O", 0.4596, 0.0761, 0.7374], ["Lu", 0.1805, 0.2004, 0.6929], ["O", 0.0969, 0.0713, 0.8616], ["Lu", 0.8041, 0.9932, 0.6939], ["Lu", 0.5101, 0.3676, 0.9301], ["Lu", 0.8737, 0.5003, 0.9333], ["O", 0.3549, 0.8127, 0.7118], ["O", 0.5598, 0.0456, 0.89], ["O", 0.9927, 0.0118, 0.6667], ["B", 0.6754, 0.1629, 0.6718], ["O", 0.8262, 0.7878, 0.872], ["Lu", 0.113, 0.2237, 0.8258], ["O", 0.6605, 0.0898, 0.774], ["O", 0.9877, 0.7106, 0.8398], ["O", 0.4807, 0.5559, 0.7227], ["Lu", 0.9183, 0.5844, 0.7538], ["Lu", 0.467, 0.4868, 0.8647], ["O", 0.4834, 0.5059, 0.959], ["Lu", 0.4322, 0.108, 0.8679], ["Lu", 0.4909, 0.6892, 0.6849], ["Lu", 0.6706, 0.2609, 0.7399], ["O", 0.9995, 0.5117, 0.6621], ["O", 0.0389, 0.7165, 0.7203], ["B", 0.0322, 0.8214, 0.9454], ["B", 0.9161, 0.1133, 0.9462], ["O", 0.9794, 0.6109, 0.8945], ["O", 0.2003, 0.6093, 0.8283], ["Lu", 0.8244, 0.7083, 0.817], ["Lu", 0.7885, 0.0092, 0.7918], ["O", 0.3039, 0.6676, 0.8927], ["Lu", 0.5216, 0.4281, 0.7981], ["Lu", 0.7561, 0.2778, 0.8077], ["O", 0.3405, 0.3511, 0.829], ["Lu", 0.6723, 0.4754, 0.6804], ["Lu", 0.0662, 0.8609, 0.8754], ["Lu", 0.6714, 0.7104, 0.7459], ["O", 0.6084, 0.8077, 0.7783], ["O", 0.26, 0.9125, 0.8533], ["O", 0.3758, 0.8474, 0.7882], ["Lu", 0.8369, 0.1925, 0.8712], ["O", 0.1721, 0.0214, 0.7162], ["O", 0.5394, 0.6499, 0.9005], ["O", 0.537, 0.0464, 0.6645], ["O", 0.168, 0.9202, 0.9569], ["Lu", 0.3486, 0.0051, 0.6947], ["O", 0.2599, 0.3511, 0.7351], ["B", 0.1214, 0.5284, 0.8042], ["O", 0.0087, 0.116, 0.7802], ["O", 0.4825, 0.9761, 0.9614], ["O", 0.0694, 0.4701, 0.7198], ["O", 0.6577, 0.3149, 0.9569], ["O", 0.8627, 0.3595, 0.7649], ["O", 0.3355, 0.1714, 0.6676], ["O", 0.3431, 0.1645, 0.9586], ["O", 0.9946, 0.4532, 0.964], ["O", 0.7136, 0.5936, 0.7782], ["O", 0.9819, 0.1785, 0.7151], ["O", 0.1744, 0.8428, 0.666], ["Lu", 0.7413, 0.7542, 0.9205], ["O", 0.8711, 0.8621, 0.7267], ["Lu", 0.0723, 0.9768, 0.7588], ["Lu", 0.5028, 0.9048, 0.7458], ["O", 0.6722, 0.8361, 0.662], ["O", 0.3162, 0.6557, 0.6617], ["O", 0.8642, 0.389, 0.8475], ["O", 0.9798, 0.8503, 0.9218], ["O", 0.9821, 0.7809, 0.7816], ["Lu", 0.441, 0.0747, 0.7885], ["B", 0.7978, 0.8814, 0.8576], ["B", 0.086, 0.4269, 0.9485], ["O", 0.6236, 0.8489, 0.7188], ["O", 0.7271, 0.4687, 0.7238], ["O", 0.0665, 0.3052, 0.867], ["O", 0.5825, 0.8781, 0.9311], ["O", 0.4103, 0.5151, 0.7724], ["O", 0.1774, 0.3949, 0.9623], ["Lu", 0.1274, 0.1934, 0.899], ["O", 0.0802, 0.5958, 0.7851], ["O", 0.9663, 0.7004, 0.9622], ["Lu", 0.4109, 0.6794, 0.8022], ["O", 0.497, 0.6848, 0.8424], ["Lu", 0.1642, 0.8025, 0.8099], ["Lu", 0.9921, 0.8334, 0.6904], ["Lu", 0.9647, 0.3294, 0.684], ["O", 0.1019, 0.4483, 0.9193], ["O", 0.553, 0.1545, 0.8298], ["O", 0.6513, 0.5186, 0.8375], ["O", 0.8215, 0.1382, 0.962]]}, "structure_after_r2scan": {"lattice_angstrom": [[9.567, 5.524, 0.0], [-9.567, 5.524, 0.0], [0.0, 0.0, 45.055]], "sites_fractional": [["Ga", 0.9987, 0.5027, 0.6215], ["Ga", 0.1682, 0.834, 0.6238], ["Ga", 0.9993, 0.0027, 0.6245], ["Ga", 0.1631, 0.334, 0.6233], ["Ga", 0.3282, 0.6632, 0.6211], ["Ga", 0.3344, 0.1678, 0.6261], ["Ga", 0.4994, 0.5016, 0.6231], ["Ga", 0.6671, 0.833, 0.6215], ["Ga", 0.5019, 0.0014, 0.6228], ["Ga", 0.668, 0.326, 0.6202], ["Ga", 0.8313, 0.6666, 0.6226], ["Ga", 0.8296, 0.1627, 0.6179], ["N", 0.1648, 0.6689, 0.6076], ["N", 0.3341, 0.0016, 0.6098], ["N", 0.1677, 0.1671, 0.6099], ["N", 0.3315, 0.4967, 0.6082], ["N", 0.4982, 0.8334, 0.6086], ["N", 0.5007, 0.3326, 0.6099], ["N", 0.6662, 0.6661, 0.6077], ["N", 0.835, 0.998, 0.6074], ["N", 0.6632, 0.1622, 0.6055], ["N", 0.8301, 0.4993, 0.608], ["N", 0.0005, 0.835, 0.61], ["N", 0.9975, 0.3338, 0.6076], ["Ga", 0.1665, 0.6676, 0.5649], ["Ga", 0.3334, 0.0006, 0.5661], ["Ga", 0.167, 0.1666, 0.5662], ["Ga", 0.3331, 0.4991, 0.5652], ["Ga", 0.4999, 0.8339, 0.5653], ["Ga", 0.4992, 0.333, 0.5659], ["Ga", 0.6666, 0.6663, 0.565], ["Ga", 0.8341, 0.9989, 0.5646], ["Ga", 0.6655, 0.1658, 0.5635], ["Ga", 0.8331, 0.5003, 0.5649], ["Ga", 0.0003, 0.8339, 0.566], ["Ga", 0.0008, 0.3342, 0.5647], ["N", 0.0, 0.5, 0.5509], ["N", 0.1667, 0.8333, 0.5509], ["N", 0.0, 0.0, 0.5509], ["N", 0.1667, 0.3333, 0.5509], ["N", 0.3333, 0.6667, 0.5509], ["N", 0.3333, 0.1667, 0.5509], ["N", 0.5, 0.5, 0.5509], ["N", 0.6667, 0.8333, 0.5509], ["N", 0.5, 0.0, 0.5509], ["N", 0.6667, 0.3333, 0.5509], ["N", 0.8333, 0.6667, 0.5509], ["N", 0.8333, 0.1667, 0.5509], ["Ga", 0.0, 0.5, 0.5074], ["Ga", 0.1667, 0.8333, 0.5074], ["Ga", 0.0, 0.0, 0.5074], ["Ga", 0.1667, 0.3333, 0.5074], ["Ga", 0.3333, 0.6667, 0.5074], ["Ga", 0.3333, 0.1667, 0.5074], ["Ga", 0.5, 0.5, 0.5074], ["Ga", 0.6667, 0.8333, 0.5074], ["Ga", 0.5, 0.0, 0.5074], ["Ga", 0.6667, 0.3333, 0.5074], ["Ga", 0.8333, 0.6667, 0.5074], ["Ga", 0.8333, 0.1667, 0.5074], ["N", 0.1667, 0.6667, 0.4932], ["N", 0.3333, 1.0, 0.4932], ["N", 0.1667, 0.1667, 0.4932], ["N", 0.3333, 0.5, 0.4932], ["N", 0.5, 0.8333, 0.4932], ["N", 0.5, 0.3333, 0.4932], ["N", 0.6667, 0.6667, 0.4932], ["N", 0.8333, 1.0, 0.4932], ["N", 0.6667, 0.1667, 0.4932], ["N", 0.8333, 0.5, 0.4932], ["N", 0.0, 0.8333, 0.4932], ["N", 1.0, 0.3333, 0.4932], ["Ga", 0.1667, 0.6667, 0.4498], ["Ga", 0.3333, 1.0, 0.4498], ["Ga", 0.1667, 0.1667, 0.4498], ["Ga", 0.3333, 0.5, 0.4498], ["Ga", 0.5, 0.8333, 0.4498], ["Ga", 0.5, 0.3333, 0.4498], ["Ga", 0.6667, 0.6667, 0.4498], ["Ga", 0.8333, 1.0, 0.4498], ["Ga", 0.6667, 0.1667, 0.4498], ["Ga", 0.8333, 0.5, 0.4498], ["Ga", 0.0, 0.8333, 0.4498], ["Ga", 1.0, 0.3333, 0.4498], ["N", 0.0, 0.5, 0.4356], ["N", 0.1667, 0.8333, 0.4356], ["N", 0.0, 0.0, 0.4356], ["N", 0.1667, 0.3333, 0.4356], ["N", 0.3333, 0.6667, 0.4356], ["N", 0.3333, 0.1667, 0.4356], ["N", 0.5, 0.5, 0.4356], ["N", 0.6667, 0.8333, 0.4356], ["N", 0.5, 0.0, 0.4356], ["N", 0.6667, 0.3333, 0.4356], ["N", 0.8333, 0.6667, 0.4356], ["N", 0.8333, 0.1667, 0.4356], ["Ga", 0.0, 0.5, 0.3922], ["Ga", 0.1667, 0.8333, 0.3922], ["Ga", 0.0, 0.0, 0.3922], ["Ga", 0.1667, 0.3333, 0.3922], ["Ga", 0.3333, 0.6667, 0.3922], ["Ga", 0.3333, 0.1667, 0.3922], ["Ga", 0.5, 0.5, 0.3922], ["Ga", 0.6667, 0.8333, 0.3922], ["Ga", 0.5, 0.0, 0.3922], ["Ga", 0.6667, 0.3333, 0.3922], ["Ga", 0.8333, 0.6667, 0.3922], ["Ga", 0.8333, 0.1667, 0.3922], ["N", 0.1667, 0.6667, 0.378], ["N", 0.3333, 1.0, 0.378], ["N", 0.1667, 0.1667, 0.378], ["N", 0.3333, 0.5, 0.378], ["N", 0.5, 0.8333, 0.378], ["N", 0.5, 0.3333, 0.378], ["N", 0.6667, 0.6667, 0.378], ["N", 0.8333, 1.0, 0.378], ["N", 0.6667, 0.1667, 0.378], ["N", 0.8333, 0.5, 0.378], ["N", 0.0, 0.8333, 0.378], ["N", 1.0, 0.3333, 0.378], ["H", 0.3333, 1.0, 0.3553], ["H", 0.1667, 0.1667, 0.3553], ["H", 0.3333, 0.5, 0.3553], ["H", 0.5, 0.8333, 0.3553], ["H", 0.6667, 0.6667, 0.3553], ["H", 0.6667, 0.1667, 0.3553], ["H", 0.8333, 0.5, 0.3553], ["H", 0.0, 0.8333, 0.3553], ["H", 1.0, 0.3333, 0.3553], ["Ga", 0.9997, 0.499, 0.0031], ["Ga", 0.1631, 0.838, 0.0004], ["Ga", 0.999, 0.0109, 0.9983], ["Ga", 0.1687, 0.339, 0.0025], ["Ga", 0.3403, 0.6724, 0.0012], ["Ga", 0.3341, 0.1654, 0.0002], ["Ga", 0.4983, 0.4998, 0.9992], ["Ga", 0.6808, 0.8256, 0.0003], ["Ga", 0.4995, 0.996, 0.0024], ["Ga", 0.6648, 0.3307, 0.9983], ["Ga", 0.835, 0.684, 0.996], ["Ga", 0.8326, 0.1637, 0.003], ["N", 0.1695, 0.6722, 0.013], ["N", 0.3329, 0.9984, 0.0145], ["N", 0.1707, 0.1712, 0.0137], ["N", 0.3354, 0.5052, 0.0152], ["N", 0.5116, 0.8343, 0.0145], ["N", 0.4993, 0.3312, 0.0133], ["N", 0.663, 0.6553, 0.0163], ["N", 0.8341, 0.9994, 0.0158], ["N", 0.6655, 0.1661, 0.0143], ["N", 0.8313, 0.5035, 0.012], ["N", 0.0016, 0.8447, 0.0136], ["N", 0.9984, 0.3307, 0.0164], ["Ga", 0.1676, 0.668, 0.0576], ["Ga", 0.3329, 0.0, 0.0579], ["Ga", 0.1668, 0.1665, 0.0574], ["Ga", 0.3348, 0.501, 0.058], ["Ga", 0.5028, 0.8333, 0.0578], ["Ga", 0.5003, 0.3338, 0.0569], ["Ga", 0.6662, 0.6647, 0.0581], ["Ga", 0.8335, 0.9992, 0.0583], ["Ga", 0.6667, 0.1675, 0.0578], ["Ga", 0.8313, 0.5011, 0.0563], ["Ga", 0.9988, 0.8345, 0.057], ["Ga", 0.9999, 0.3326, 0.0589], ["N", 0.0, 0.5, 0.0718], ["N", 0.1667, 0.8333, 0.0718], ["N", 0.0, 0.0, 0.0718], ["N", 0.1667, 0.3333, 0.0718], ["N", 0.3333, 0.6667, 0.0718], ["N", 0.3333, 0.1667, 0.0718], ["N", 0.5, 0.5, 0.0718], ["N", 0.6667, 0.8333, 0.0718], ["N", 0.5, 0.0, 0.0718], ["N", 0.6667, 0.3333, 0.0718], ["N", 0.8333, 0.6667, 0.0718], ["N", 0.8333, 0.1667, 0.0718], ["Ga", 0.0, 0.5, 0.1153], ["Ga", 0.1667, 0.8333, 0.1153], ["Ga", 0.0, 0.0, 0.1153], ["Ga", 0.1667, 0.3333, 0.1153], ["Ga", 0.3333, 0.6667, 0.1153], ["Ga", 0.3333, 0.1667, 0.1153], ["Ga", 0.5, 0.5, 0.1153], ["Ga", 0.6667, 0.8333, 0.1153], ["Ga", 0.5, 0.0, 0.1153], ["Ga", 0.6667, 0.3333, 0.1153], ["Ga", 0.8333, 0.6667, 0.1153], ["Ga", 0.8333, 0.1667, 0.1153], ["N", 0.1667, 0.6667, 0.1295], ["N", 0.3333, 1.0, 0.1295], ["N", 0.1667, 0.1667, 0.1295], ["N", 0.3333, 0.5, 0.1295], ["N", 0.5, 0.8333, 0.1295], ["N", 0.5, 0.3333, 0.1295], ["N", 0.6667, 0.6667, 0.1295], ["N", 0.8333, 1.0, 0.1295], ["N", 0.6667, 0.1667, 0.1295], ["N", 0.8333, 0.5, 0.1295], ["N", 0.0, 0.8333, 0.1295], ["N", 1.0, 0.3333, 0.1295], ["Ga", 0.1667, 0.6667, 0.1729], ["Ga", 0.3333, 1.0, 0.1729], ["Ga", 0.1667, 0.1667, 0.1729], ["Ga", 0.3333, 0.5, 0.1729], ["Ga", 0.5, 0.8333, 0.1729], ["Ga", 0.5, 0.3333, 0.1729], ["Ga", 0.6667, 0.6667, 0.1729], ["Ga", 0.8333, 1.0, 0.1729], ["Ga", 0.6667, 0.1667, 0.1729], ["Ga", 0.8333, 0.5, 0.1729], ["Ga", 0.0, 0.8333, 0.1729], ["Ga", 1.0, 0.3333, 0.1729], ["N", 0.0, 0.5, 0.1871], ["N", 0.1667, 0.8333, 0.1871], ["N", 0.0, 0.0, 0.1871], ["N", 0.1667, 0.3333, 0.1871], ["N", 0.3333, 0.6667, 0.1871], ["N", 0.3333, 0.1667, 0.1871], ["N", 0.5, 0.5, 0.1871], ["N", 0.6667, 0.8333, 0.1871], ["N", 0.5, 0.0, 0.1871], ["N", 0.6667, 0.3333, 0.1871], ["N", 0.8333, 0.6667, 0.1871], ["N", 0.8333, 0.1667, 0.1871], ["Ga", 0.0, 0.5, 0.2306], ["Ga", 0.1667, 0.8333, 0.2306], ["Ga", 0.0, 0.0, 0.2306], ["Ga", 0.1667, 0.3333, 0.2306], ["Ga", 0.3333, 0.6667, 0.2306], ["Ga", 0.3333, 0.1667, 0.2306], ["Ga", 0.5, 0.5, 0.2306], ["Ga", 0.6667, 0.8333, 0.2306], ["Ga", 0.5, 0.0, 0.2306], ["Ga", 0.6667, 0.3333, 0.2306], ["Ga", 0.8333, 0.6667, 0.2306], ["Ga", 0.8333, 0.1667, 0.2306], ["N", 0.1667, 0.6667, 0.2448], ["N", 0.3333, 1.0, 0.2448], ["N", 0.1667, 0.1667, 0.2448], ["N", 0.3333, 0.5, 0.2448], ["N", 0.5, 0.8333, 0.2448], ["N", 0.5, 0.3333, 0.2448], ["N", 0.6667, 0.6667, 0.2448], ["N", 0.8333, 1.0, 0.2448], ["N", 0.6667, 0.1667, 0.2448], ["N", 0.8333, 0.5, 0.2448], ["N", 0.0, 0.8333, 0.2448], ["N", 1.0, 0.3333, 0.2448], ["H", 0.3333, 1.0, 0.2674], ["H", 0.1667, 0.1667, 0.2674], ["H", 0.3333, 0.5, 0.2674], ["H", 0.5, 0.8333, 0.2674], ["H", 0.6667, 0.6667, 0.2674], ["H", 0.6667, 0.1667, 0.2674], ["H", 0.8333, 0.5, 0.2674], ["H", 0.0, 0.8333, 0.2674], ["H", 1.0, 0.3333, 0.2674], ["O", 0.7109, 0.1666, 0.7023], ["O", 0.7899, 0.1433, 0.6581], ["Lu", 0.5009, 0.8004, 0.8805], ["Lu", 0.0962, 0.5122, 0.874], ["O", 0.2186, 0.9929, 0.791], ["Lu", 0.6558, 0.1172, 0.9313], ["O", 0.2483, 0.0442, 0.9117], ["O", 0.7312, 0.9347, 0.8707], ["B", 0.2531, 0.0366, 0.9412], ["O", 0.5686, 0.2767, 0.7811], ["O", 0.7125, 0.5342, 0.9185], ["O", 0.3251, 0.3558, 0.905], ["Lu", 0.3411, 0.5366, 0.9274], ["O", 0.3778, 0.7111, 0.9602], ["B", 0.3715, 0.4608, 0.7422], ["O", 0.1049, 0.3792, 0.7998], ["B", 0.4803, 0.8434, 0.9509], ["O", 0.5303, 0.313, 0.8837], ["Lu", 0.7593, 0.4605, 0.8718], ["O", 0.6836, 0.2989, 0.6618], ["Lu", 0.1608, 0.6516, 0.6922], ["O", 0.814, 0.877, 0.8265], ["O", 0.784, 0.2991, 0.9047], ["O", 0.5149, 0.5167, 0.6639], ["O", 0.8289, 0.6565, 0.6639], ["O", 0.7724, 0.7918, 0.9684], ["O", 0.8394, 0.1411, 0.8243], ["Lu", 0.0416, 0.3106, 0.753], ["O", 0.127, 0.3168, 0.6633], ["O", 0.0094, 0.077, 0.959], ["O", 0.9007, 0.1033, 0.9158], ["O", 0.4518, 0.0616, 0.7379], ["Lu", 0.1742, 0.1932, 0.6929], ["O", 0.0889, 0.0528, 0.8621], ["Lu", 0.8004, 0.9857, 0.6941], ["Lu", 0.5062, 0.3529, 0.9299], ["Lu", 0.867, 0.4837, 0.933], ["O", 0.3583, 0.8032, 0.71], ["O", 0.5451, 0.024, 0.8912], ["O", 0.9886, 0.0047, 0.6663], ["B", 0.6706, 0.1584, 0.6717], ["O", 0.8184, 0.7762, 0.8725], ["Lu", 0.105, 0.2026, 0.8261], ["O", 0.6507, 0.0732, 0.7742], ["O", 0.9752, 0.6884, 0.8398], ["O", 0.4785, 0.5475, 0.7231], ["Lu", 0.9329, 0.5648, 0.751], ["Lu", 0.4603, 0.4691, 0.8649], ["O", 0.4824, 0.4948, 0.9588], ["Lu", 0.4218, 0.0891, 0.8686], ["Lu", 0.487, 0.686, 0.6855], ["Lu", 0.6625, 0.2469, 0.7411], ["O", 0.9995, 0.507, 0.6617], ["O", 0.0467, 0.7197, 0.7201], ["B", 0.0262, 0.8062, 0.9456], ["B", 0.9112, 0.1004, 0.9459], ["O", 0.9745, 0.5936, 0.8945], ["O", 0.1915, 0.5876, 0.8291], ["Lu", 0.8142, 0.6887, 0.8163], ["Lu", 0.7824, 0.9936, 0.7915], ["O", 0.2956, 0.647, 0.8931], ["Lu", 0.5095, 0.411, 0.798], ["Lu", 0.747, 0.2601, 0.8085], ["O", 0.331, 0.3346, 0.8297], ["Lu", 0.6687, 0.4697, 0.6813], ["Lu", 0.056, 0.8404, 0.8754], ["Lu", 0.6709, 0.7003, 0.7456], ["O", 0.5998, 0.7924, 0.778], ["O", 0.2496, 0.8951, 0.8527], ["O", 0.3663, 0.8287, 0.7884], ["Lu", 0.8312, 0.1744, 0.8709], ["O", 0.1687, 0.0153, 0.7156], ["O", 0.5324, 0.6343, 0.9007], ["O", 0.5317, 0.045, 0.6638], ["O", 0.1634, 0.9055, 0.957], ["Lu", 0.3457, 0.9983, 0.6951], ["O", 0.2514, 0.347, 0.7327], ["B", 0.1173, 0.5067, 0.8047], ["O", 0.0016, 0.097, 0.7789], ["O", 0.4804, 0.9637, 0.9614], ["O", 0.0507, 0.4655, 0.7215], ["O", 0.6547, 0.3026, 0.957], ["O", 0.8554, 0.338, 0.7657], ["O", 0.3307, 0.1652, 0.6673], ["O", 0.3388, 0.1514, 0.9583], ["O", 0.0001, 0.4534, 0.9635], ["O", 0.6906, 0.5788, 0.779], ["O", 0.9758, 0.1731, 0.7145], ["O", 0.1734, 0.8365, 0.6655], ["Lu", 0.7343, 0.739, 0.9206], ["O", 0.8678, 0.8525, 0.7255], ["Lu", 0.0635, 0.9528, 0.7581], ["Lu", 0.4959, 0.8894, 0.7465], ["O", 0.666, 0.8321, 0.6617], ["O", 0.313, 0.6467, 0.661], ["O", 0.8577, 0.3715, 0.8476], ["O", 0.9746, 0.8343, 0.9218], ["O", 0.9707, 0.7515, 0.7803], ["Lu", 0.4298, 0.0555, 0.7898], ["B", 0.789, 0.866, 0.8569], ["B", 0.0831, 0.4134, 0.9486], ["O", 0.6231, 0.8426, 0.7192], ["O", 0.7314, 0.4583, 0.724], ["O", 0.059, 0.2857, 0.8669], ["O", 0.5835, 0.8658, 0.9317], ["O", 0.3925, 0.495, 0.7723], ["O", 0.1761, 0.3852, 0.9628], ["Lu", 0.1201, 0.1758, 0.8995], ["O", 0.085, 0.5766, 0.7841], ["O", 0.9592, 0.6863, 0.9624], ["Lu", 0.4045, 0.6631, 0.8024], ["O", 0.4892, 0.6679, 0.8427], ["Lu", 0.1538, 0.7801, 0.8101], ["Lu", 0.9902, 0.8275, 0.6899], ["Lu", 0.9543, 0.3229, 0.6845], ["O", 0.0926, 0.4196, 0.919], ["O", 0.5442, 0.1335, 0.8306], ["O", 0.6426, 0.4997, 0.8375], ["O", 0.8224, 0.1328, 0.962]]}, "definitions": "The barrier for holes is the channel's valence edge less the insulator's, and that for electrons is the insulator's conduction edge less the channel's. By our own rule, the glass's valence edge passes over one filled level for every 20 anions, which in oxides usually puts it 0.2 to 0.7 eV under the highest, and with nitrogen can put it further. Its conduction edge passes over up to as many empty levels that are spread over fewer than ten atoms.", "run_times": ["r²SCAN and HSE06 on the channel's crystal (4 atoms): 11 s on 16 vCPUs (Intel Xeon).", "melt, quench and vibrations of the glass with PET-MAD, 6 runs (100 atoms): 1,889 to 2,321 s each on 4 vCPUs (AMD EPYC).", "r²SCAN relaxation of the glass in the DFT code, 6 runs (100 atoms): 210 to 1,220 s each on 16 vCPUs (AMD EPYC, Intel Xeon).", "levels of the glass in the DFT code, once with HSE06 and twice with dielectric-dependent PBE0, 6 runs (100 atoms): 489 to 1,561 s each on 16 vCPUs (Intel Xeon).", "melt and quench of the insulator on the channel with PET-MAD, 10 runs (287 atoms): 916 to 2,690 s each on 16 vCPUs (AMD EPYC, Intel Xeon).", "r²SCAN relaxation of the stack in the DFT code, 10 runs (377 atoms): 403 to 1,045 s each on 16 vCPUs (Intel Xeon)."]}